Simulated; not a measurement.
{"formula": "Pt3Pb", "space_group": "Pm-3m", "property": "plasma frequency and Fermi velocity", "method": {"name": "r²SCAN", "program": "The DFT code and BoltzTraP2 26.3.1", "known_error": "In our tests on 28 metals, its plasma frequencies missed the measured ones by 13% in the median and were mostly too high, most of all in the magnets Fe and FeSn, at 1.7 and 2.6 times the measured."}, "notes": ["BoltzTraP2 interpolated the bands from 140 irreducible k-points. The sums over the Fermi surface are at 300 K, without spin–orbit coupling. The plasma frequency is Drude's, unscreened. All electrons are taken to have one mean free path λ, which isn't calculated. Correlations that make electrons heavier are left out."], "values": {"plasma_frequency_eV": 2.14, "rms_fermi_velocity_1e5_m_per_s": 3.13, "resistivity_times_mean_free_path_1e-16_ohm_m2": 37.1}, "structure": {"cell": {"a": 4.093}, "sites": [["Pt", "3c", 0, 0.5, 0.5], ["Pb", "1a", 0, 0, 0]], "relaxed_in": "r²SCAN", "starting_structure": "a measured one from the Crystallography Open Database"}, "ground_state": {"method": "r²SCAN", "program": "dft", "energy_above_hull_meV_per_atom": 37, "magnetic_order": "none"}, "notes_on_the_results": {"notes": ["On their own k-mesh, these sums have 0.31 states per eV and atom at the Fermi level.", "The remaining notes are on the crystal's structure and ground state.", "Spin–orbit coupling takes the ground state's density of states at the Fermi level from 0.29 to 0.36 per eV per atom."]}, "run_times": {"this_property": ["r²SCAN single point with band energies, 3 runs (4 atoms, 686 k-points): from 6 s (bands at 56 k-points) to 12 s (bands at 320 k-points) on 4 vCPUs (AMD EPYC), summing to 27 s.", "BoltzTraP2, band interpolation and Boltzmann transport, 2 runs (4 atoms, 5 bands): 4 s (56 irreducible k-points) and 4 s (140 irreducible k-points) on 4 vCPUs (AMD EPYC).", "Together these used 2.3 vCPU-minutes."]}}